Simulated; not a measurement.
{"formula": "Sr2TiRuO6", "space_group": "P4/mmm", "property": "Mössbauer parameters", "of": {"nucleus": "99Ru"}, "method": {"name": "r²SCAN", "program": "dft", "known_error": "In our tests its isomer shifts missed 11 measured ones by 0.06 mm/s on average, of a range of 1.9."}, "notes": ["The parameters are for atoms at rest. Velocities are for the γ ray of 89.4 keV. The coupling is eQVzz, for the excited level's tabulated quadrupole moment Q of +231 mb (Stone, IAEA, INDC(NDS)-0833, 2021).", "The hyperfine field rests on the calculated magnetic order, leaves out its orbital and dipolar parts, which can be as large, and isn't given as a value. In our tests on two oxides, with parallel spins, it was 0.9 and 2.9 times the measured one.", "The isomer shift is against Ru metal, from the density at the nucleus by a straight line that is fitted to the measured shifts of 11 sites. Four of those are complex ions, which we calculated in salts of our own choice. We haven't compared this nucleus's calculated couplings with measured ones.", "The gradients are those of the magnetic state, whose order, uneven filling of the orbitals or slight distortion can give a site a gradient or an asymmetry that the structure's symmetry forbids.", "The gradient at Ru depends on how its open d shell is filled, which spin–orbit coupling, left out here, can change. In our tests on four salts of Fe with nearly degenerate d orbitals, the splittings were mostly 1.6 to 3 times too large.", "The remaining notes are on the crystal's structure and ground state.", "Without a U, r²SCAN can turn an insulating oxide or halide with moments into a metal.", "r²SCAN can give a metal moments that are too large, or that the real one lacks, and can choose the wrong order."], "caution": "Some of these results are doubtful; see the notes after them.", "values": {"sites": {"Ru": {"isomer_shift_mm_per_s": -0.27, "quadrupole_coupling_mm_per_s": -0.28, "Vzz_1e21_V_per_m2": -3.57, "asymmetry": 0, "Vzz_axis": "along c (towards a neighbouring O)", "contact_hyperfine_field_T": null}}}, "structure": {"cell": {"a": 3.915, "c": 7.854}, "sites": [["Sr", "2g", 0, 0, 0.2465], ["Ti", "1c", 0.5, 0.5, 0], ["Ru", "1d", 0.5, 0.5, 0.5], ["O", "2e", 0, 0.5, 0.5], ["O", "2f", 0, 0.5, 0], ["O", "2h", 0.5, 0.5, 0.2465]], "relaxed_in": "r²SCAN", "starting_structure": "a calculated one from the Materials Project"}, "ground_state": {"method": "r²SCAN", "program": "dft", "energy_above_hull_meV_per_atom": 15, "magnetic_order": "ferromagnetic", "kind_of_order_is_decided_in_this_method": false}, "notes_on_the_results": {"notes": ["At Ru, a coarser mesh of k-points changes the quadrupole coupling by 0.02 mm/s.", "At Ru the calculation gives a contact hyperfine field of −35.8 T, counted as positive along the crystal's net spin moment.", "By Löwdin's projections, Ru's d orbitals hold 6.23 electrons, and dxy + dx²−y² − (dxz + dyz)/2 − dz² is −0.09, with z along the axis of Vzz. These counts move charge from anions to cations, so they compare only between sites with like neighbours, and to about 0.03 electron. A positive imbalance makes Vzz more positive, but uneven p orbitals, which aren't counted, often outweigh it.", "The remaining notes are on the crystal's structure and ground state.", "The crystal lies 15 meV per atom above another structure of this formula, one from OQMD in space group Fm-3m.", "The magnetic order is undecided, since the lowest states are too close to rank with confidence.", "The Ru ions lie on a symmetry axis and, by a rough count from the net moment, may have their d level partly filled, and no run started from a Jahn–Teller distortion that alternates from ion to ion. So r²SCAN could have missed a gap that needs such a distortion, or an order of the orbitals or charges.", "The ground state leaves out spin–orbit coupling, which is strong on Ru, and can change or remove the moments, and with them the order and any gap."]}, "run_times": {"this_property": ["r²SCAN single point with electric field gradients, 2 runs (10 atoms, spin-polarised): 26 s (1,536 k-points) and 67 s (3,150 k-points) on 16 vCPUs (AMD EPYC).", "r²SCAN single point (10 atoms, 1,024 k-points, spin-polarised): 21 s on 16 vCPUs (AMD EPYC).", "Together these used 30 vCPU-minutes."]}}